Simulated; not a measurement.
{"formula": "ScO2", "space_group": "C2/m", "property": "relaxed structure and formation energy", "method": {"name": "r²SCAN", "program": "dft", "known_error": "On oxides and halides in our tests, it missed measured formation enthalpies by 0.07 eV per atom and volumes by 1% on average. Its competing phases and elements may have used one too. Put on one zero, their energies agreed within 0.13 meV per atom in nine of ten, but about one magnetic run in fifty ended in another state."}, "notes": ["A learned potential took the relaxation's first steps, and DFT finished it. No distortion of lower symmetry was looked for, except any that an order of spins or orbitals brings, so the crystal may be unstable against one.", "The hull is built from a list of measured and predicted phases of these elements, in the same method. Most of those were relaxed by a learned potential and then loosely by DFT, which in a few left the potential's cell as it was.", "In our tests the cohesive energies of 22 transition metals missed by 0.4 eV per atom on average, and a compound carries its elements' errors in proportion.", "A label such as O1 counts that element's sites, in the structure's order.", "The formation energy is relative to hcp Sc (ferromagnetic in r²SCAN, unlike the real metal; the moments lower that metal by about 40 meV per Sc atom) and O₂ molecules.", "The gap in r²SCAN is typically 20 to 30% too narrow, by our tests."], "structure": {"cell": {"a": 6.569, "b": 3.368, "c": 5.746, "beta": 95.8}, "sites": [["Sc", "4i", 0.1784, 0, 0.2254], ["O", "4i", 0.1426, 0, 0.8536], ["O", "4i", 0.4012, 0, 0.5452]], "relaxed_in": "r²SCAN", "before_relaxation": {"source": "a calculated one from the Open Quantum Materials Database", "space_group": "C2/m", "cell": {"a": 6.576, "b": 3.364, "c": 5.743, "beta": 95.87}, "sites": [["Sc", "4i", 0.1781, 0, 0.2251], ["O", "4i", 0.1427, 0, 0.8538], ["O", "4i", 0.4, 0, 0.5449]]}}, "values": {"formation_energy_eV_per_atom": -3.142, "energy_above_hull_meV_per_atom": 77, "cohesive_energy_eV_per_atom": 6.38, "band_gap_eV": 3.93, "gap_is_direct": false, "least_direct_gap_eV": 4.07, "density_g_per_cm3": 4.04, "volume_Å3_per_atom": 10.54, "magnetic_order": "none", "dimensions_of_bonding": 3, "is_polar": false, "nearest_neighbours_Å": {"O–O": 1.45, "Sc–O": 2.11}, "neighbours": {"Sc": "7 O (1 at 2.11, 3 at 2.13 and 3 at 2.23 Å) [1 more O at 2.94 Å]", "O1": "4 Sc (1 at 2.11 and 3 at 2.13 Å)", "O2": "1 O at 1.45 Å and 3 Sc at 2.23 Å"}, "shortest_distances_of_other_pairs_Å": {"Sc–Sc": 3.3}, "lowest_mixture_of_other_formulas": [{"formula": "Sc2O3", "space_group": "Ia-3", "share_of_atoms": 0.833, "formation_energy_eV_per_atom": -3.857, "structure_is_from": "the Materials Project"}, {"formula": "O2", "space_group": "C2/m", "share_of_atoms": 0.167, "formation_energy_eV_per_atom": -0.028, "structure_is_from": "the Materials Project"}], "energy_above_that_mixture_meV_per_atom": 77}, "notes_on_the_results": {"notes": ["Through its 7 O, Sc shares edges with 7 Sc, and corners with 4 Sc.", "Another structure of this formula, one from the Materials Project in space group Cmcm, lies 287 meV per atom above the crystal.", "No moments survive from a start with parallel spins.", "The band gap is indirect, from the zone-boundary point k = (1, 0, −0.5) to a point near k = (1.02, 0.22, −0.21). The least direct gap lies at a point near k = (0.95, 0.14, 0.22). Here k is in the reciprocal axes of the conventional cell."]}, "run_times": {"relaxation_and_ground_state": ["The learned potential PET-MAD, first guess at the structure, which DFT may not use (6 atoms): 12 s on 4 vCPUs (Intel Xeon).", "r²SCAN single point, 2 runs (6 atoms): 7 s (588 k-points) and 13 s (160 k-points, spin-polarised) on 4 vCPUs (Intel Xeon).", "r²SCAN relaxation (6 atoms, 160 k-points, 7 steps): 3 s on one H100 GPU.", "r²SCAN single point with band energies, 4 runs (6 atoms, 160 k-points): from 4 s (bands at 15 k-points) to 9 s (bands at 80 k-points) on 4 vCPUs (Intel Xeon), summing to 26 s.", "Together these used 3.9 vCPU-minutes and 3 s of an H100."]}}